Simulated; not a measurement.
{"formula": "KMn3FeO8", "space_group": "Cm", "property": "refractive index and optical absorption", "method": {"name": "r²SCAN+U by independent particles, moved to HSE06's gap, without excitons, local fields, phonons or spin–orbit coupling", "program": "dft", "known_error": "We have no test on magnets, and in our tests on 54 other crystals with direct gaps over 1.2 eV, it missed the refractive index measured below the gap by 3% on average."}, "notes": ["In a magnet one shift for all transitions is crude, and those within an ion's own shell, which colour many such crystals, are missing.", "The onsets share the error of HSE06's gap. In our tests on 44 magnetic insulators of 3d metals, HSE06 missed the measured gap, mostly an edge of absorption, by 0.7 eV on average, and was usually too wide.", "The remaining notes are on the crystal's structure and ground state.", "In our tests on oxides, the gap in r²SCAN with a U missed measured ones by 0.5 eV on average, and was about as often too wide as too narrow.", "r²SCAN+U can choose the wrong magnetic order, or give one to a crystal that really has none."], "structure": {"cell": {"a": 13.709, "b": 2.905, "c": 9.698, "beta": 133.51}, "sites": [["K", "2a", 0, 0, 0], ["Mn", "2a", 0.1493, 0, 0.4765], ["Mn", "2a", 0.3378, 0, 0.1843], ["Mn", "2a", 0.8543, 0, 0.5216], ["Fe", "2a", 0.6638, 0, 0.8151], ["O", "2a", 0.035, 0, 0.7181], ["O", "2a", 0.3049, 0, 0.9626], ["O", "2a", 0.3503, 0, 0.3947], ["O", "2a", 0.3398, 0, 0.6397], ["O", "2a", 0.6579, 0, 0.3522], ["O", "2a", 0.6588, 0, 0.6078], ["O", "2a", 0.7141, 0, 0.0741], ["O", "2a", 0.9614, 0, 0.2897]], "relaxed_in": "r²SCAN+U (U = 1.7 eV on Mn and 2.5 eV on Fe)", "starting_structure": "a guess, made by putting other elements into another crystal's structure, and relaxing or resizing it with learned potentials"}, "values": {"refractive_index_at_long_wavelengths": 2.41, "electronic_permittivity": 5.81, "refractive_index_at_589_nm": 2.57, "refractive_index_at_589_nm_by_polarisation": {"along c": 2.49, "perpendicular to the bc plane": 2.57, "along b": 2.67}, "birefringence_at_long_wavelengths": 0.168, "birefringence_at_589_nm": 0.183, "abbe_number": null, "onset_of_direct_absorption_at_1_per_μm_eV": 2.95, "onset_above_band_gap_eV": 0.26, "onset_of_direct_absorption_at_10_per_μm_eV": 3.36, "direct_absorption_at_589_nm_per_μm": 0, "efficiency_of_an_ideal_solar_cell_0.5_μm_thick_by_direct_absorption_percent": 5.2}, "ground_state": {"method": "r²SCAN+U", "program": "dft", "energy_above_hull_meV_per_atom": 0, "magnetic_order": "antiferromagnetic"}, "notes_on_the_results": {"notes": ["Every transition is moved up by 1.00 eV, which makes the least direct gap 2.70 eV, as in HSE06. That is also its band gap.", "The transition across r²SCAN+U's least direct gap is forbidden or nearly so: its Kane energy 2|p|²/m is under 0.01 eV. The first transition at that point whose mean Kane energy is 1 eV or more lies 2.00 eV higher.", "The polarisations' onsets lie close together: their spread, from where one reaches 1 per μm to where all do, is 0.08 eV.", "Up to 10 eV, the mean ε₂, smoothed by 0.1 eV, has a peak of 8.1 at 4.6 eV.", "The mean index rises by 0.1548 from 656 to 486 nm, for an Abbe number of 10.2, which doesn't count, since the crystal absorbs at or near those wavelengths.", "Sunlight (AM1.5G) offers 4.0 mA/cm² above the band gap of 2.70 eV, of which a film 500 nm thick on a mirror, with no reflection at its front, absorbs 2.4. With only the radiative loss of a perfect absorber with that gap, a film's efficiency would be 5.2%."]}, "run_times": {"this_property": ["HSE06 single point with band energies (26 atoms, 40 k-points, bands at 5 k-points, spin-polarised): 63 s on 16 vCPUs (AMD EPYC).", "r²SCAN+U single point with independent-particle optics (26 atoms, 150 k-points, 225 bands, k·p interpolation between the k-points, spin-polarised): 4.7 min on 16 vCPUs (Intel Xeon).", "r²SCAN+U single point with independent-particle optics (26 atoms, 150 k-points, 1 k-point for the optics, 75 empty bands, spin-polarised): 43 s on 16 vCPUs (AMD EPYC).", "Together these used 1.7 vCPU-hours."]}}